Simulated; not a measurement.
{"formula": "YbWN3", "space_group": "C2/c", "property": "band gap", "method": {"name": "HSE06, without phonons or spin–orbit coupling", "program": "dft", "known_error": "We have no test on such magnets, and in our tests on 44 magnetic insulators of 3d metals HSE06 missed the measured gap by 0.7 eV on average."}, "notes": ["Whether the gap is direct is judged in the zone of the magnetic cell, which is twice as large as the crystal's primitive cell and folds its bands.", "Spin–orbit coupling, which is left out, splits a partly filled f shell, and may change this gap markedly.", "The remaining notes are on the crystal's structure and ground state.", "r²SCAN binds trivalent Yb too weakly, by about 0.6 eV for each Yb atom beyond its usual error, and divalent YbCl₂ by 0.4, in our tests against measurement. It also puts Yb's filled 4f levels too high, which narrows the gap of a compound of divalent Yb or closes it.", "r²SCAN can choose the wrong magnetic order, or give one to a crystal that really has none."], "caution": "The crystal's structure or ground state is in some doubt; see the notes after the results.", "structure": {"cell": {"a": 11.008, "b": 9.525, "c": 6.195, "beta": 112.51}, "sites": [["Yb", "4e", 0, 0.0893, 0.25], ["Yb", "4e", 0, 0.7179, 0.25], ["W", "8f", 0.2078, 0.4108, 0.222], ["N", "8f", 0.1103, 0.1056, 0.6549], ["N", "8f", 0.1296, 0.243, 0.1621], ["N", "8f", 0.1427, 0.4837, 0.9187]], "relaxed_in": "r²SCAN", "starting_structure": "a guess, made by putting other elements into another crystal's structure, and relaxing or resizing it with learned potentials"}, "values": {"band_gap_eV": 2.84, "gap_type": "indirect", "least_direct_gap_eV": 2.9, "band_gap_with_spin_orbit_eV": null}, "ground_state": {"method": "r²SCAN", "program": "dft", "energy_above_hull_meV_per_atom": 14, "band_gap_eV": 0.35, "band_gap_with_spin_orbit_eV": 0.33, "magnetic_order": "antiferromagnetic"}, "notes_on_the_results": {"notes": ["HSE06 with spin–orbit coupling isn't set up here for magnets. The change that the coupling makes in r²SCAN would leave a gap of 2.81 eV, but what it does to this partly filled shell there needn't hold in HSE06.", "The remaining notes are on the crystal's structure and ground state.", "The crystal lies 14 meV per atom above another structure of this formula, one built by analogy with a form of LuWN₃, in space group P2_1/m.", "The ground state's band edges weren't searched for again with spin–orbit coupling, so its gap with that may be too wide."]}, "run_times": {"this_property": ["HSE06 single point with band energies (40 atoms, 12 k-points, bands at 9 k-points, spin-polarised): 51 min on 32 vCPUs (Intel Xeon)."]}}